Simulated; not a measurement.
{"formula": "Cu2HgSiTe2S2", "space_group": "C2", "property": "point defect", "of": {"defect": "F on S's site"}, "method": {"name": "r²SCAN supercell at one k-point, searched from several starting structures in PBEsol, corrected for its size, and set against HSE06's band edges", "program": "VASP 6.6.1, with our DFT code for the band edges and the permittivity, and pydefect 0.10.1 for the correction"}, "notes": ["Charges from +1 to −3 were calculated, in a supercell of 48 atoms whose images lie 10.8 Å apart. There, at one mean-value k-point, away from Γ, VASP relaxed 19 defect structures with PBEsol, and then, with r²SCAN, the best at each charge that the defect held. A relaxation stops, often at its first step in the second functional, once it is predicted to gain under 4 meV more in the first or 8 meV in the second, and that gain is counted. One that runs out of steps may have up to 50 meV left. The size correction (after Kumagai and Oba) uses a static permittivity of 12.1 to 15.4 by axis, from our DFT code's perturbation theory with r²SCAN. That functional gives this crystal a direct gap of only 0.39 eV, so the permittivity is a rough one, from a coarse k-mesh that avoids the points of high symmetry.", "The band edges are HSE06's, by our DFT code, 1.0 eV apart. Aligned by the mean electrostatic potential, HSE06's valence-band top lies 0.51 eV below r²SCAN's, and its conduction-band bottom 0.11 eV above r²SCAN's, whose gap is 0.39 eV with the supercell's settings. These values leave out spin–orbit coupling, which narrows the ground state's gap by 0.04 eV. Unless it is said below, a deep level stays put while those edges move, so its depth changes by that edge's shift.", "Only the nearest neighbours are listed, so longer bonds may be left out.", "The remaining notes are on the crystal's structure and ground state.", "r²SCAN puts Cu's and Ag's filled d levels too high, so such a compound's gap is typically 0.6 to 1.1 eV too narrow, and can close."], "caution": "Some of these results are doubtful; see the notes after them.", "values": {"stable_charges": null, "transition_levels": null, "formation_energy_with_fermi_level_at_valence_band_top_eV": null, "formation_energy_with_fermi_level_in_mid_gap_eV": null}, "structure": {"cell": {"a": 12.314, "b": 5.816, "c": 5.8, "beta": 116.01}, "sites": [["Cu", "4c", 0.2499, 0, 0.3033], ["Hg", "2a", 0, 0.5007, 0], ["Si", "2b", 0, 0.0482, 0.5], ["Te", "4c", 0.1412, 0.7927, 0.861], ["S", "4c", 0.1261, 0.2376, 0.4032]], "relaxed_in": "r²SCAN", "starting_structure": "a calculated one from the Open Quantum Materials Database"}, "ground_state": {"method": "r²SCAN", "program": "our DFT code", "energy_above_hull_meV_per_atom": 76, "magnetic_order": "none"}, "notes_on_the_results": {"notes": ["The defect's levels aren't settled, since at a charge of −3 the whole cell rearranged. Started from the same rearrangement, the perfect supercell gains nothing that matters in PBEsol, so the rearrangement is the defect's own, and reaches too far for this cell.", "The study goes on without counting those runs of the defect, so none of the numbers below is settled. As the Fermi level rises through the gap, the defect's charge goes from +1 to 0. (+1/0) is shallow: no deeper state of its electron was found, and a hydrogen-like model with a calculated band mass of 0.14 free-electron masses binds it by under 0.01 eV.", "At a charge of +1, it has 1 Si at 1.61 Å, where S had 1 Si at 2.17 Å, 2 Cu at 2.30 Å and 1 Hg at 2.65 Å (of which 2 Cu are now 3.62 to 3.77 Å away and 1 Hg is now 3.27 Å away), and lies 0.8 Å off the site, and 2 Cu atoms have moved 0.8 to 0.9 Å away from the defect's site.", "Formation energy, not settled: 1.05 eV with the Fermi level in mid-gap (0.55 eV at the valence-band top and 1.55 eV at the conduction-band bottom), under the conditions of growth that favour the defect most, with chemical potentials, counted from the elements at 0 K, of −4.16 eV for F and −1.00 eV for S, in equilibrium with solid Cu₄Si from our own calculations, solid SiS₂ from the Materials Project, solid Cu₅Si₂S₇ (structure by analogy) and solid SiF₄ from the Materials Project. These energies put the crystal 76 meV per atom above its competing phases of other formulas, so it is taken as level with them, which narrows the chemical potentials' range or fixes them.", "At a charge of −3 at least one starting structure didn't settle, or rearranged the whole cell, and is left out.", "These further numbers aren't settled. Another state at a charge of −3 isn't counted, since the whole cell rearranged. If it is counted, then by r²SCAN's own states, at +1, −1, −2 and −3, the uncounted state at a charge of −3 misses being stable by 0.45 eV."], "on_the_method": {"known_error": "Twenty donors' levels were 0.15 eV from measured ones on average, but the seven deeper than 0.1 eV were 0.4 off and the worst 1.4; formation energies were 0.5 eV off for Schottky and Frenkel pairs, nearly all in halides, and a like calculation of neutral oxygen vacancies was 0.8 eV off."}}, "run_times": {"this_property": ["Our DFT code, r²SCAN single point (8 atoms, 48 k-points): 9 s on 4 vCPUs (AMD EPYC).", "Our DFT code, HSE06 single point with band energies (8 atoms, 75 k-points, bands at 2 k-points): 3.2 min on 16 vCPUs (Intel Xeon).", "Our DFT code, r²SCAN single point with band energies (8 atoms, 5×5×5 k-mesh, bands at 4 k-points): 17 s on 4 vCPUs (AMD EPYC).", "Our DFT code, r²SCAN DFPT permittivity and Born charges with their ground state (8 atoms, 50 k-points): 2.5 min on 16 vCPUs (AMD EPYC).", "Our DFT code, r²SCAN DFPT Γ-point phonons with their ground state (8 atoms, 50 k-points): 13 min on 16 vCPUs (Intel Xeon).", "pydefect, finite-size charge corrections, 21 runs: 2 to 3 s each on 4 vCPUs, summing to 53 s.", "Its runs, timed or not, include those on the perfect crystal, and any on an element, but not those behind its hull of competing phases."]}}